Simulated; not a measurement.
{"formula": "K3NaTh2O6", "space_group": "C2/c", "property": "refractive index and optical absorption", "method": {"name": "r²SCAN by independent particles, moved to HSE06's gap, without excitons, local fields, phonons or spin–orbit coupling", "program": "dft", "known_error": "In our tests on 54 crystals with direct gaps over 1.2 eV, it missed the refractive index measured below the gap by 3% on average, while Abbe numbers were about a quarter too high, and absorption near the edge was often only half the measured."}, "notes": ["The remaining notes are on the crystal's structure and ground state.", "The gap in r²SCAN is typically 20 to 30% too narrow, by our tests.", "With spin–orbit coupling a gap in r²SCAN is usually too narrow, so it needn't be nearer the real one than the gap without."], "caution": "Some of these results are doubtful; see the notes after them.", "structure": {"cell": {"a": 6.292, "b": 10.904, "c": 12.613, "beta": 99.54}, "sites": [["K", "4c", 0.25, 0.25, 0], ["K", "8f", 0.2326, 0.0776, 0.4998], ["Na", "4e", 0, 0.9164, 0.25], ["Th", "4e", 0, 0.2506, 0.25], ["Th", "4e", 0, 0.5833, 0.25], ["O", "8f", 0.0991, 0.4166, 0.1517], ["O", "8f", 0.151, 0.2671, 0.6521], ["O", "8f", 0.1503, 0.0995, 0.1527]], "relaxed_in": "r²SCAN", "starting_structure": "a measured one from the Crystallography Open Database"}, "values": {"refractive_index_at_long_wavelengths": 1.78, "electronic_permittivity": 3.17, "refractive_index_at_589_nm": 1.81, "refractive_index_at_589_nm_by_polarisation": {"perpendicular to the ab plane": 1.77, "along a": 1.83, "along b": 1.83}, "birefringence_at_long_wavelengths": 0.055, "birefringence_at_589_nm": 0.06, "abbe_number": 42, "onset_of_direct_absorption_at_1_per_μm_eV": 5.71, "onset_above_band_gap_eV": 0.44, "onset_of_direct_absorption_at_10_per_μm_eV": 6.2, "direct_absorption_at_589_nm_per_μm": 0, "efficiency_of_an_ideal_solar_cell_0.5_μm_thick_by_direct_absorption_percent": 0.0}, "ground_state": {"method": "r²SCAN", "program": "dft", "energy_above_hull_meV_per_atom": 3, "magnetic_order": "none"}, "notes_on_the_results": {"notes": ["Every transition is moved up by 0.89 eV, which makes the least direct gap 5.26 eV, as in HSE06. That is also its band gap.", "The transition across r²SCAN's least direct gap, at Γ, is forbidden or nearly so: its Kane energy 2|p|²/m is under 0.01 eV. The first transition at that point whose mean Kane energy is 1 eV or more lies 0.43 eV higher.", "Direct absorption that is under 1 per μm, but can still matter in a thick piece, begins at the least direct gap of 5.26 eV.", "Some polarisation reaches 1 per μm at 5.68 eV, and at 6.06 eV all of them do, a spread of 0.38 eV. The first polarisation lies along b and the last perpendicular to the ab plane, 90° apart.", "Up to 12 eV, the mean ε₂, smoothed, has a peak of 4.4 at 8.2 eV.", "Spin–orbit coupling, which is left out, narrows the least direct gap by 0.24 eV, and may move the onsets by as much.", "The onsets share the error of HSE06's gap. In our tests on crystals other than halides to which it gave 4 to 6 eV, HSE06 missed 14 measured band gaps by 0.4 eV on average, nearly always too narrow, and 28 edges of absorption by as much, either way."]}, "run_times": {"this_property": ["HSE06 single point with band energies (24 atoms, 12 k-points, bands at 5 k-points): 34 s on 16 vCPUs (AMD EPYC).", "r²SCAN single point with independent-particle optics, 2 runs (24 atoms, 45 k-points): 47 s (1 k-point for the optics, 94 empty bands) and 18 min (133 empty bands) on 4 vCPUs (AMD EPYC).", "Together these used 85 vCPU-minutes."]}}